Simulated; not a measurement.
{"material": "amorphous Bi₆₇Si₂₀Al₁₃ oxide", "family": "optical oxide films and glasses", "design": {"base": "Bi", "second": "Si", "second_percent": 20, "third": "Al", "third_percent": 13, "fourth": null, "fourth_percent": 0}, "nominal_atomic_percent": {"Al": 5.0, "Bi": 25.77, "O": 61.54, "Si": 7.69}, "method": "One cell of this glass, which learned potentials quenched from the melt and DFT then relaxed. One cell's values scatter about the glass's. Springs kept the hot anions from pairing. So fast a quench leaves more disorder than a real glass has, and the composition may really crystallise or unmix. VASP then calculated the cells in r²SCAN+rVV10 at one k-point, without spin. A cell counts as relaxed if no force is over 0.15 eV/Å. A learned potential proposes how the ions follow a strain or a field, and directions in which it slides are pinned. That can leave one cell's modulus a fifth too high. The moduli are Voigt's averages, an upper bound. Neighbours are counted within 1.32 times the cation's usual distance to its three nearest anions, and their means are over the cations. The mean bond length averages each kind of bond's median. The formation energy is from the elements' crystals and molecules, whose runs had their own cutoff and k-meshes, with no correction. The electrons' responses are plain r²SCAN's. The spectrum is of independent electrons on a finer mesh, with the empty bands raised by HSE06's shift. Tauc's line is fitted where α is 30,000 to 200,000 per cm, and no gap is given where it ends well below the cells' lowest transitions. The index is at 633 nm, from ε∞ in a finite field, with that spectrum's dispersion.", "check_against_measurements": {"summary": "Against measurements on dense films and bulk glasses of oxides and oxynitrides, this method's mean error, and its root-mean-square error in a change, were: density 1% low and 5% (45 cases); Young's modulus 18% low and 21% (29 cases); index 1% high and 3% (34 cases); dielectric constant κ 3% low and 37% (76 cases); Tauc gap 13% low and 23% (31 cases, and 1 with no value). Over amorphous materials of all sorts, they were 1% high and 2% for 50 bond lengths, and 1% high and 13% for 53 coordination numbers. No formation energy or thermal conductivity was compared.", "properties": {"density": {"bar": "met", "least_change_taken_as_resolved": "12%"}, "Young's modulus": {"bar": "missed, with an error in a change of 21% (23% among films), against a bar of 11% and 64% for predicting no change", "least_change_taken_as_resolved": "26%"}, "refractive index": {"bar": "missed, with an error in a change of 4.1% among films, against a bar of 3.5% and 19% for predicting no change", "least_change_taken_as_resolved": "7%"}, "dielectric constant κ": {"bar": "missed, with an error in a change of 37% (45% among films), against a bar of 15% and 90% for predicting no change", "least_change_taken_as_resolved": "57%"}, "Tauc gap": {"bar": "missed, with an error in a change of 23%, against a bar of 9% and 39% for predicting no change", "least_change_taken_as_resolved": "26%"}, "mean bond length": {"bar": "missed, with an error in a change of 2.7% among films, against a bar of 2% and 22% for predicting no change", "least_change_taken_as_resolved": "4%"}, "mean coordination number": {"bar": "missed, with an error in a change of 13% (15% among films), against a bar of 10% and 69% for predicting no change", "least_change_taken_as_resolved": "17%"}}}, "doubts": [], "atoms_in_the_cell": {"Al": 5, "Bi": 25, "O": 61, "Si": 8}, "density_g_per_cm3": 6.904, "youngs_modulus_gpa": 54.735, "mean_coordination": 4.684, "mean_bond_length_angstrom": 2.099, "formation_energy_ev_per_atom": -1.967, "bulk_modulus_gpa": 42.396, "shear_modulus_gpa": 21.301, "electronic_dielectric_constant": 4.468, "hse06_gap_between_levels_at_gamma_ev": 3.758, "failures": [], "structure_from_the_learned_potential": {"cubic_cell_side_angstrom": 11.759, "positions_angstrom": {"Al": [[8.921, 10.826, 8.865], [1.513, 2.892, 4.51], [3.452, 10.581, 1.427], [3.8, 7.982, 3.023], [0.948, 9.579, 11.689]], "Bi": [[4.129, 4.55, 1.713], [8.452, 0.84, 3.541], [6.636, 3.133, 10.949], [7.651, 6.347, 0.689], [7.579, 1.13, 6.729], [10.969, 1.471, 6.966], [9.517, 9.846, 0.927], [1.427, 11.505, 8.991], [9.572, 4.415, 9.267], [5.409, 10.599, 4.34], [1.774, 6.763, 8.827], [8.754, 7.726, 9.323], [6.388, 10.088, 11.267], [5.71, 6.018, 7.936], [0.993, 6.128, 3.621], [8.754, 4.58, 5.901], [11.189, 6.575, 0.253], [11.722, 11.526, 3.933], [1.662, 1.244, 0.742], [5.231, 3.625, 4.882], [3.166, 9.143, 6.668], [11.09, 8.981, 6.517], [2.505, 3.463, 9.997], [3.961, 7.704, 11.263], [10.371, 3.126, 1.398]], "O": [[11.046, 5.83, 10.034], [7.876, 5.456, 10.505], [5.03, 2.666, 2.616], [8.291, 9.606, 10.114], [9.864, 8.92, 4.815], [5.187, 1.165, 5.407], [0.314, 10.421, 10.308], [3.929, 1.445, 7.709], [6.535, 1.972, 8.379], [1.774, 10.742, 0.986], [6.488, 7.996, 11.57], [6.138, 0.156, 2.661], [1.472, 4.897, 7.747], [2.357, 0.956, 10.521], [3.748, 9.747, 2.914], [11.255, 1.158, 0.061], [5.368, 9.724, 9.483], [3.648, 7.222, 7.839], [3.835, 0.529, 1.561], [4.312, 9.722, 0.203], [6.008, 1.525, 0.402], [5.743, 4.665, 0.341], [3.118, 11.325, 5.902], [2.499, 7.398, 3.997], [9.802, 5.171, 1.15], [9.28, 0.215, 10.215], [5.25, 7.994, 4.035], [2.798, 2.218, 5.466], [3.856, 7.051, 1.526], [7.917, 5.247, 7.7], [7.198, 3.132, 5.302], [2.47, 9.724, 8.528], [7.287, 10.777, 7.998], [0.841, 1.651, 3.473], [9.368, 7.608, 11.63], [0.034, 10.893, 6.164], [9.914, 11.43, 2.511], [9.18, 2.739, 6.939], [8.717, 8.567, 2.434], [10.61, 5.051, 7.284], [5.826, 6.027, 5.843], [11.006, 2.113, 9.289], [8.678, 2.569, 2.378], [7.525, 10.059, 4.335], [4.991, 3.844, 7.2], [5.965, 5.478, 3.394], [5.225, 9.674, 6.793], [11.401, 8.99, 0.976], [9.833, 9.373, 8.153], [7.716, 7.334, 4.5], [2.814, 5.591, 10.201], [0.317, 3.569, 5.66], [2.765, 3.384, 0.322], [9.408, 0.225, 7.571], [2.07, 4.331, 3.634], [4.65, 3.103, 9.699], [10.235, 0.999, 4.852], [6.887, 8.065, 8.072], [0.502, 6.219, 5.642], [9.355, 2.724, 11.256], [1.841, 8.132, 11.262]], "Si": [[5.277, 1.268, 1.821], [3.698, 1.04, 6.1], [8.448, 8.747, 4.031], [5.029, 2.562, 8.184], [6.19, 6.724, 4.407], [0.325, 4.901, 6.604], [6.198, 9.575, 8.096], [10.242, 1.45, 10.566]]}}, "structure_relaxed_by_dft": {"cubic_cell_side_angstrom": 11.642, "positions_angstrom": {"Al": [[8.904, 10.638, 8.69], [1.542, 2.997, 4.409], [3.504, 10.563, 1.38], [3.71, 8.008, 3.011], [1.061, 9.314, 0.076]], "Bi": [[4.022, 4.647, 1.716], [8.312, 0.668, 3.547], [6.496, 3.227, 10.795], [7.571, 6.414, 0.747], [7.476, 1.18, 6.717], [10.915, 1.445, 6.706], [9.65, 9.549, 0.779], [1.035, 11.268, 9.054], [9.64, 4.212, 9.102], [5.384, 10.491, 4.341], [1.756, 6.844, 8.948], [8.764, 7.472, 9.178], [6.426, 10.216, 11.065], [5.722, 5.881, 7.929], [0.874, 6.153, 3.728], [8.67, 4.552, 5.775], [11.179, 6.269, 0.381], [0.053, 11.518, 3.702], [1.641, 1.283, 0.728], [5.105, 3.568, 4.889], [3.113, 8.933, 6.554], [11.14, 8.951, 6.363], [2.295, 3.541, 9.873], [4.231, 7.687, 11.148], [10.089, 2.971, 1.475]], "O": [[11.232, 5.36, 10.101], [7.573, 5.894, 10.277], [4.954, 2.751, 2.597], [8.271, 9.394, 9.963], [9.784, 8.569, 4.76], [5.119, 1.216, 5.375], [0.1, 10.096, 10.492], [3.79, 1.322, 7.649], [6.378, 1.827, 8.455], [1.809, 10.538, 1.073], [6.493, 8.25, 0.225], [6.095, 0.233, 2.609], [1.552, 4.789, 7.79], [2.222, 0.806, 10.357], [3.862, 9.755, 2.867], [11.051, 1.206, 0.052], [5.38, 9.499, 9.371], [3.633, 7.26, 7.928], [3.795, 0.636, 1.523], [4.344, 9.784, 0.098], [5.938, 1.603, 0.344], [5.694, 4.782, 0.362], [3.145, 11.134, 5.698], [2.261, 7.624, 3.873], [9.584, 5.069, 1.189], [9.164, 0.174, 10.034], [5.056, 7.93, 4.158], [2.688, 2.161, 5.413], [3.853, 7.082, 1.54], [7.81, 5.192, 7.571], [7.136, 3.122, 5.225], [2.03, 9.543, 8.272], [7.271, 10.596, 7.859], [0.87, 1.849, 3.273], [9.496, 7.448, 11.421], [11.636, 10.946, 5.884], [9.829, 11.258, 2.461], [9.116, 2.775, 6.92], [8.781, 8.264, 2.307], [10.571, 5.043, 7.281], [5.712, 5.884, 5.793], [10.764, 2.237, 9.228], [8.318, 2.378, 2.311], [7.505, 9.833, 4.084], [4.937, 3.704, 7.199], [5.668, 5.452, 3.307], [5.176, 9.538, 6.702], [11.502, 8.597, 1.167], [9.965, 9.329, 8.035], [7.564, 7.139, 4.331], [2.896, 5.554, 10.186], [0.344, 3.7, 5.536], [2.485, 3.36, 0.366], [9.354, 0.228, 7.408], [2.191, 4.481, 3.66], [4.46, 3.005, 9.677], [10.225, 1.215, 4.644], [6.888, 7.885, 7.908], [0.688, 6.311, 5.816], [9.049, 2.666, 11.162], [2.037, 8.042, 10.994]], "Si": [[5.242, 1.372, 1.792], [3.617, 0.987, 6.023], [8.418, 8.499, 3.883], [4.871, 2.427, 8.193], [6.006, 6.631, 4.374], [0.434, 4.908, 6.644], [6.188, 9.384, 7.965], [10.004, 1.464, 10.476]]}}, "run_times": ["melt and quench on the learned potential PET-MAD-S 1.6 (with VASP's single points, to correct its pressure), 6 runs (96 to 104 atoms): 6,517 to 7,148 s each on 4 vCPUs (AMD EPYC).", "r²SCAN+rVV10 relaxation in VASP, 6 runs (96 to 104 atoms): 402 to 1,143 s each on 16 vCPUs (AMD EPYC, Intel Xeon).", "r²SCAN response to a field in VASP, with no result: 6,671 s on 16 vCPUs (AMD EPYC).", "r²SCAN+rVV10 elastic constants in VASP, 6 runs (96 to 104 atoms): 697 to 2,567 s each on 16 vCPUs (AMD EPYC, Intel Xeon).", "HSE06 levels in VASP, 4 runs (96 to 104 atoms): 224 to 254 s each on 16 vCPUs (AMD EPYC, Intel Xeon).", "r²SCAN optical spectrum in VASP, 4 runs (96 to 104 atoms): 528 to 827 s each on 16 vCPUs (AMD EPYC, Intel Xeon).", "r²SCAN response to a field in VASP, 3 runs (96 to 104 atoms): 3,865 to 5,788 s each on 16 vCPUs (AMD EPYC, Intel Xeon).", "a step, with no result, 3 runs: 3,657 to 4,752 s each on 16 vCPUs (AMD EPYC).", "r²SCAN+rVV10 force constants in VASP (99 atoms): 767 s on 16 vCPUs (AMD EPYC)."]}